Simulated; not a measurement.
{"material": "amorphous In₈Se₅₆S₃₆", "nominal_atomic_percent": {"In": 8.0, "S": 36.0, "Se": 56.0}, "how_its_cells_were_made": "A learned potential (a NEP) cooled 6 melts of about 100 atoms (starting temperature 1200 K) at 0.7 K/ps, under 0.3 GPa, and another, PET-MAD, annealed them. VASP, in r²SCAN+rVV10 without spin, then relaxed each glass's atoms and volume at 0 K. The melts were cooled under a load, which was chosen to bring six trial glasses near their measured densities. So fast a quench leaves more disorder than a real glass has, and the composition may really crystallise or unmix.", "cells": 6, "density": {"method": "The volume that VASP's r²SCAN+rVV10 gave after the learned potential's quench.", "known_error": "It was about 4% under the measured density in 32 chalcogenide glasses and films.", "g_per_cm3": 3.68}, "thermal_conductivity": {"method": "Calculated by the harmonic theory of Allen and Feldman, in r²SCAN+rVV10 without spin, by our plane-wave PAW DFT code. That relaxed each cell's atoms again at its volume, to 0.003 eV/Å, and found its force constants by perturbation theory, at 300 eV and Γ. They were interpolated to 4×4×4 wavevectors, with the long-ranged forces of the Born charges. Those forces are left out in cells 2, 3, 4 and 5, where the filled and empty levels at that k-point, which may be a defect's, lie within 0.5 eV, and the levels there are smeared by 0.05 eV. A mode's diffusivity sums its couplings to the others by the heat flux, and we gave that sum's delta function a Gaussian's standard deviation of 0.4 to 0.43 meV, which is four spacings of the lower half of the modes. The modes have Bose–Einstein statistics, and the structure is frozen at every temperature. Anharmonicity, the long free paths of sound waves, any electrons' heat and a film's interfaces are left out.", "known_error": "It usually reads low, and it failed its check on changes. For about 35 chalcogenide glasses and films at room temperature, it gave a median of about 0.75 of the measured value, and 0.6 to 1.15 for eight in ten. Most bulk selenides read about 0.7, as did Ge₂Sb₂Te₅, the best-measured film, while one laboratory's films and two Te-rich glasses mostly read high. It followed the changes among bulk Ge–Ga–Se glasses, but among like tellurides it did worse than assuming none. Other temperatures are unchecked, and many such glasses soften or crystallise below 600 K.", "numerical_tests": "In tests on about ten chalcogenide cells, another k-point moved the value at 300 K by up to 4%, and the recommended 500 eV by about 1% at most. Leaving out the Born charges' forces lowered it by 2 to 6%. VASP's force constants, with our own sum, gave 7% more in one cell. Twice the atoms moved GeSe₂'s by −1 ± 3%.", "cautions": ["Some of these results are doubtful; see the notes after them."], "at_300_k_w_per_m_k": 0.13, "its_standard_error_over_the_cells": 0.0008, "by_cell_at_300_k_w_per_m_k": {"1": 0.131, "2": 0.128, "3": 0.13, "4": 0.131, "5": 0.126, "6": 0.129}, "thermal_diffusivity_at_300_k_mm2_per_s": 0.0986, "by_temperature_w_per_m_k": {"100 K": 0.121, "150 K": 0.126, "200 K": 0.128, "250 K": 0.129, "300 K": 0.13, "400 K": 0.13, "500 K": 0.13, "600 K": 0.131}, "notes_on_the_results": {"cautions": ["In cell 2, some interpolated modes away from Γ are imaginary, and are left out."]}}, "minimum_thermal_conductivity": {"method": "Cahill and Pohl's formula, for comparison, with the speeds of sound from Voigt's averages of VASP's r²SCAN+rVV10 elastic constants. For those a learned potential proposed how the ions follow a strain.", "known_error": "It reads high. For about 35 chalcogenides, the value at 300 K was a median 1.3 times the measured one, and 1.1 to 2.1 for eight in ten. Such cells' Young's moduli average about 14% under the measured ones, so the speeds are probably a little low.", "longitudinal_and_transverse_speeds_km_per_s": [2.24, 1.19], "at_300_k_w_per_m_k": 0.27, "at_high_temperature_w_per_m_k": 0.27}, "thermodynamics": {"method": "Our harmonic sums over the same r²SCAN+rVV10 modes of our DFT code, at constant volume.", "known_error": "They weren't checked against measurements. They leave out anharmonicity, expansion, the glass transition and the configurational entropy.", "heat_capacity_j_per_g_k": {"100 K": 0.252, "150 K": 0.303, "200 K": 0.331, "250 K": 0.347, "300 K": 0.357, "400 K": 0.368, "500 K": 0.373, "600 K": 0.377}, "vibrational_entropy_at_300_k_j_per_k_and_mole_of_atoms": 40.3, "zero_point_energy_mev_per_atom": 30.3}, "vibrations": {"method": "Our sums over the same harmonic r²SCAN+rVV10 modes and Allen–Feldman diffusivities of our DFT code, with the cells pooled. A participation ratio is 1 where all atoms share a mode's energy equally.", "known_error": "They weren't checked against measurements. In four cells of various glasses, VASP's wavenumbers agreed within about 5 cm⁻¹ (root mean square). So small a cell describes the lowest band poorly, and overstates a localised mode's participation ratio.", "columns": ["per cent of the modes", "their mean diffusivity in mm²/s", "per cent of the conductivity at 300 K", "their mean participation ratio at Γ", "per cent of the infrared intensity at Γ, by the Born charges of cells 1 and 6"], "by_wavenumber_per_cm": {"0 to 50": [18.2, 0.27, 53.4, 0.43, 3.1], "50 to 100": [23.5, 0.134, 34.0, 0.4, 8.6], "100 to 150": [13.9, 0.053, 7.8, 0.24, 7.1], "150 to 200": [11.1, 0.023, 2.6, 0.12, 17.5], "200 to 250": [9.8, 0.013, 1.3, 0.08, 22.1], "250 to 300": [6.6, 0.006, 0.4, 0.05, 19.3], "300 to 350": [6.5, 0.006, 0.3, 0.04, 11.1], "350 to 400": [6.1, 0.004, 0.2, 0.03, 7.3], "400 to 450": [1.9, 0.001, 0.0, 0.02, 2.0], "450 to 500": [1.9, 0.0, 0.0, 0.02, 2.0], "500 to 550": [0.4, 0.001, 0.0, 0.02, 0.0], "550 to 600": [0.1, 0.0, 0.0, 0.02, 0.0]}}, "run_times": ["r²SCAN+rVV10 relaxation, perturbation theory with a field and Allen–Feldman sums in our DFT code, 2 runs (100 atoms): 871 to 876 s each on 16 vCPUs (AMD EPYC).", "r²SCAN+rVV10 relaxation, perturbation theory and Allen–Feldman sums in our DFT code, 4 runs (100 atoms): 770 to 821 s each on 16 vCPUs (AMD EPYC)."]}